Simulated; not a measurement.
{"formula": "ScMgRh2Ga2", "space_group": "P-3m1", "property": "optical response and colour of a metal", "method": {"name": "r²SCAN", "program": "dft", "known_error": "In our tests on 21 metals, its reflectance near 633 nm missed the measured one by 4 percentage points in the median, but by 19 to 28 in copper, TiN and AuAl₂, and in an earlier test by 38 in VN."}, "notes": ["The spectrum is that of independent particles, without local fields or spin–orbit coupling. The free electrons' damping isn't calculated, but taken as 0.1 eV. The transitions between bands are smeared by 0.1 eV, and their lifetimes, which would smooth peaks and dips, are left out.", "A reflectance is a flat surface's at normal incidence, and the colour is that of its mirror reflection in daylight. They and ε are means over polarisations. The film is free-standing and has that mean ε, and the sunlight is AM1.5G. The sphere is far smaller than the wavelength, and a value for a range is a mean over photon energy.", "The lowest plasmon is taken as the first energy at which ε₁ rises through zero with an ε₂ under 2, or under 5 if that zero is sharp. The strongest peak of energy loss can lie far higher. Over 8 eV ε₁ often grazes zero, so the plasmon can be many eV wide, and another zero could have counted. Its energy hasn't been tested against measurement."], "values": {"unscreened_plasma_energy_of_free_electrons_eV": 4.18, "least_unscreened_plasma_energy_over_polarisations_eV": 3.31, "polarisation_of_plasmon_and_onset": "across c", "lowest_plasmon_eV": 17.17, "interband_onset_eV": null, "reflectance_percent": {"450 nm": 52, "550 nm": 54, "633 nm": 56, "650 nm": 56}, "permittivity_at_633_nm": {"ε1": -3.7, "ε2": 20}, "interband_ε2": {"0.5 eV": 41, "0.75 eV": 26, "1 eV": 26, "1.25 eV": 37, "1.5 eV": 29, "2 eV": 19, "3 eV": 13, "5 eV": 6.6}, "plasmonic_quality_−ε1/ε2_at_633_nm": 0.19, "colour_CIELAB": {"L*": 78, "a*": 2, "b*": 2, "C*": 2}, "sunlight_absorbed_by_an_opaque_piece_percent": 42, "daylight_through_a_10_nm_film_percent": 26, "width_of_hyperbolic_range_eV": 0.0, "absorption_of_a_small_sphere_in_water_um2_per_um3": {"400 to 700 nm": 16, "700 to 1350 nm": 5.3}, "mean_interband_ε2_from_800_to_2500_nm": 31}, "structure": {"cell": {"a": 4.318, "c": 5.859}, "sites": [["Sc", "1a", 0, 0, 0], ["Mg", "1b", 0, 0, 0.5], ["Rh", "2d", "1/3", "2/3", 0.3124], ["Ga", "2d", "1/3", "2/3", 0.7601]], "relaxed_in": "r²SCAN", "starting_structure": "a calculated one from the Alexandria database"}, "ground_state": {"method": "r²SCAN", "program": "dft", "energy_above_hull_meV_per_atom": 61, "magnetic_order": "none"}, "notes_on_the_results": {"notes": ["The free electrons' plasma energy is 4.18 eV (4.5 across c and 3.3 along c). The plasmon is given for light polarised across c, where the crystal conducts best. That polarisation's ε₁ first rises through zero at 1.05 eV, but with an ε₂ of 22 that is too damped to count as a plasmon. The lowest zero that is sharp, or has little loss, is the plasmon at 17.17 eV.", "Up to 8 eV, the mean ε₂ of the transitions between bands has a local peak of 38 at 1.3 eV. For light polarised across c, the ε₂ of the transitions between bands is already over 1 at 0.3 eV, the lowest energy that is looked at, so no onset is given. A clear window, in which it stays under 1 just above the plasmon, is looked for only where the plasmon lies under 5 eV.", "At 633 nm, by axis, ε is 0.81 + 16i across c and −13 + 26i along c. Depending on the polarisation, it reflects 49% across c and 68% along c, a contrast of 19 points.", "The absorption of a small sphere of it in water has no strong, clear peak between 0.5 and 5 eV, but rises to 78 μm² per μm³ by 5 eV. The sphere's plasmon needs ε₁ near −3.5 and a small ε₂.", "From 1.65 eV to 3.16 eV, ε₁ is negative for one polarisation and positive for another, and that is the widest of several such stretches. But to count as hyperbolic it has to be larger in size than ε₂ in both, and no such range is 0.05 eV wide. Within that stretch it comes nearest at 2.60 eV, where ε is 4.4 + 14i across c and −8.8 + 13i along c."]}, "run_times": {"this_property": ["r²SCAN single point with independent-particle optics (6 atoms, 800 k-points, 86 bands, k·p interpolation between the k-points): 56 s on 4 vCPUs (AMD EPYC)."]}}